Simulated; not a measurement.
{"formula": "YbPb2P2", "space_group": "R-3m", "property": "electric field gradients and quadrupole couplings", "method": {"name": "r²SCAN+rVV10", "program": "dft", "known_error": "In our tests on 74 crystals, 83 quadrupole couplings of various elements lay typically 10% from the measured ones, and within 25% four times in five, though small ones can be far off."}, "notes": ["The gradients are for atoms at rest. Vzz is the tensor's principal value of largest size.", "Spin–orbit coupling is left out, which can move the gradients at and beside Yb and Pb. In our tests it moved some heavy elements' by next to nothing, and Bi's in Bi₂Se₃ by over half.", "We haven't compared a gradient at Pb with measurement, so the known error doesn't cover it.", "The remaining notes are on the crystal's structure and ground state.", "r²SCAN binds trivalent Yb too weakly, by about 0.6 eV for each Yb atom beyond its usual error, and divalent YbCl₂ by 0.4, in our tests against measurement."], "caution": "Some of these results are doubtful; see the notes after them.", "values": {"sites": {"Yb": {"Vzz_1e21_V_per_m2": null}, "Pb": {"Vzz_1e21_V_per_m2": -11.5, "asymmetry": 0.0}, "P": {"Vzz_1e21_V_per_m2": -1.11, "asymmetry": 0.0, "Vzz_axis": "along c"}}}, "structure": {"cell": {"a": 4.068, "c": 27.51}, "sites": [["Yb", "3a", 0, 0, 0], ["Pb", "6c", 0, 0, 0.2211], ["P", "6c", 0, 0, 0.3921]], "relaxed_in": "r²SCAN+rVV10", "starting_structure": "a calculated one from the Alexandria database"}, "ground_state": {"method": "r²SCAN+rVV10", "program": "dft", "energy_above_hull_meV_per_atom": 0, "magnetic_order": "none"}, "notes_on_the_results": {"notes": ["In 10²¹ V/m², Vzz comes out as +4.35 (asymmetry 0.00) at Yb. That isn't given as a value, since the f shell may be partly filled, and this calculation can't be relied on for which of its orbitals are filled.", "By Löwdin's projections, P's p orbital along the axis of Vzz holds 1.29 electrons, and the two across it 1.25 each on average. These counts move charge from anions to cations, so they compare only between sites with like neighbours, and to about 0.03 electron. In our tests an imbalance of under 0.2 electron followed the gradient poorly.", "At Pb, a coarser mesh of k-points may change the gradient by up to a quarter, or by 0.04 × 10²¹ V/m² where it is small.", "The remaining notes are on the crystal's structure and ground state.", "r²SCAN puts ytterbium's filled 4f states too high, which often closes a gap. In that functional the crystal's electrons nearly fill whole bands, so the real one may well be a semiconductor.", "Spin–orbit coupling takes the ground state's density of states at the Fermi level from 0.14 to 0.39 per eV per atom."]}, "run_times": {"this_property": ["r²SCAN+rVV10 single point with electric field gradients, 2 runs (5 atoms): 9 s (3,267 k-points) and 11 s (1,728 k-points) on 16 vCPUs.", "r²SCAN+rVV10 single point (5 atoms, 722 k-points): 14 s on 4 vCPUs (AMD EPYC).", "Together these used 6.3 vCPU-minutes."]}}